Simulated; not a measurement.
{"formula": "Ag4SbSe4", "space_group": "C2/m", "property": "plasma frequency and Fermi velocity", "method": {"name": "r²SCAN+rVV10", "program": "The DFT code and BoltzTraP2 26.3.1", "known_error": "In our tests on 28 metals, its plasma frequencies missed the measured ones by 13% in the median and were mostly too high, most of all in the magnets Fe and FeSn, at 1.7 and 2.6 times the measured."}, "notes": ["BoltzTraP2 interpolated the bands from 5905 irreducible k-points. The sums over the Fermi surface are at 300 K, without spin–orbit coupling. The plasma frequency is Drude's, unscreened. All electrons are taken to have one mean free path λ, which isn't calculated. Correlations that make electrons heavier are left out."], "caution": "The crystal's structure or ground state is in some doubt; see the notes after the results.", "values": {"plasma_frequency_eV": 2.78, "rms_fermi_velocity_1e5_m_per_s": 4.61, "resistivity_times_mean_free_path_1e-16_ohm_m2": 31.2, "lowest_plasma_frequency_eV": 1.57, "highest_plasma_frequency_eV": 3.72, "resistivity_times_mean_free_path_along_best_axis_1e-16_ohm_m2": 18.4, "resistivity_times_mean_free_path_along_worst_axis_1e-16_ohm_m2": 89.5}, "structure": {"cell": {"a": 12.53, "b": 3.935, "c": 10.795, "beta": 131.21}, "sites": [["Ag", "4i", 0.1076, 0, 0.7315], ["Ag", "4i", 0.3539, 0, 0.6036], ["Sb", "2a", 0, 0, 0], ["Se", "4i", 0.2804, 0, 0.3192], ["Se", "4i", 0.4103, 0, 0.0997]], "relaxed_in": "r²SCAN+rVV10", "starting_structure": "a calculated one from the Alexandria database"}, "ground_state": {"method": "r²SCAN+rVV10", "program": "dft", "energy_above_hull_meV_per_atom": 69, "magnetic_order": "none"}, "notes_on_the_results": {"notes": ["The plasma frequency is 3.72 eV along b, 2.63 at 6° from [10−1] and 1.57 at 6° from [101], with a root mean square of 2.78. On their own k-mesh, these sums have 0.31 states per eV and atom at the Fermi level.", "The resistivity times λ is 18.4 × 10⁻¹⁶ Ω m² along b, 32.5 at 5° from [10−1] and 89.5 at 6° from [101], with a harmonic mean of 31.2.", "The remaining notes are on the crystal's structure and ground state.", "The crystal's relaxation moved far from the starting structure."]}, "run_times": {"this_property": ["r²SCAN+rVV10 single point with band energies, 14 runs (9 atoms, 240 k-points): from 7 s (bands at 112 k-points) to 71 s (bands at 1,181 k-points) on 16 vCPUs, summing to 8.0 min.", "BoltzTraP2, band interpolation and Boltzmann transport, 4 runs (9 atoms, 3 bands): from 3 s (112 irreducible k-points) to 21 s (2,093 irreducible k-points) on 4 vCPUs (AMD EPYC), summing to 31 s.", "BoltzTraP2, band interpolation and Boltzmann transport (9 atoms, 3 bands, 5,905 irreducible k-points): 82 s on 32 vCPUs (AMD EPYC).", "Together these used 2.9 vCPU-hours."]}}